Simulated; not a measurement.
{"formula": "C12H8CoN2O6", "space_group": "C2/c", "property": "band gap and magnetic moments under pressure", "method": {"name": "r²SCAN+rVV10, from cells of slightly less and more volume with the shape and atoms relaxed, at 0 K", "program": "dft", "known_error": "In our tests of r²SCAN on nine mostly stiff crystals without moments, the gap's dE/d ln V was on average 1.0 eV from the measured one and its dE/dP 7 meV per GPa, though a soft crystal's error per GPa can be many times that, and those tests say nothing of a magnet's slopes."}, "notes": ["Its molecules, chains or layers are only weakly bound to one another, so the modulus, and any slope per GPa, is rough.", "The remaining notes are on the crystal's structure and ground state.", "Without a U, the gap in r²SCAN+rVV10 of a compound with moments on an open d shell can be several times too narrow.", "r²SCAN+rVV10 can choose the wrong magnetic order, or give one to a crystal that really has none."], "caution": "Some of these results are doubtful; see the notes after them.", "values": {"gap_slope_with_pressure_meV_per_GPa": 23.0, "gap_slope_with_log_volume_eV": -0.5, "least_direct_gap_slope_with_log_volume_eV": -0.51, "log_moment_slope_with_log_volume": -0.08, "hydrostatic_bulk_modulus_GPa": 21.8}, "structure": {"cell": {"a": 13.872, "b": 5.447, "c": 15.014, "beta": 95.16}, "sites": [["N", "8f", 0.1619, 0.2509, 0.3695], ["H", "8f", 0.0691, 0.3268, 0.4655], ["H", "8f", 0.1245, 0.0231, 0.0614], ["H", "8f", 0.1752, 0.305, 0.1351], ["H", "8f", 0.2413, 0.3417, 0.7222], ["Co", "4e", 0, 0.4241, 0.25], ["C", "8f", 0.0273, 0.0802, 0.7075], ["C", "8f", 0.1246, 0.2013, 0.4479], ["C", "8f", 0.1574, 0.0054, 0.4994], ["C", "8f", 0.231, 0.147, 0.9724], ["C", "8f", 0.232, 0.1062, 0.3405], ["C", "8f", 0.2328, 0.4097, 0.1093], ["O", "8f", 0.0473, 0.128, 0.1772], ["O", "8f", 0.0473, 0.2834, 0.6751], ["O", "8f", 0.1308, 0.4434, 0.3223]], "relaxed_in": "r²SCAN+rVV10", "starting_structure": "a measured one from the Crystallography Open Database"}, "ground_state": {"method": "r²SCAN+rVV10", "program": "dft", "energy_above_hull_meV_per_atom": 314, "band_gap_eV": 1.17, "magnetic_order": "antiferromagnetic"}, "notes_on_the_results": {"notes": ["With 2% less and more volume (steps of 0.02 in ln V), and the shape and atoms relaxed, in the same magnetic order, the pressure changes by +0.47 and −0.40 GPa, which is a bulk modulus of 21.8 GPa. Each 1% of volume changes a by 0.43%, b by 0.02% and c by 0.53%, and the angles too.", "The r²SCAN+rVV10 gap changes by +11 meV when squeezed and by −9 meV when stretched, so dE/d ln V is −0.50 eV and dE/dP is 23.0 meV per GPa.", "The gap stays direct, so the least direct gap has nearly the same slope.", "The integral of the spin density's size, which is 0.11 μB per atom, changes by +0.15% when squeezed and by −0.16% when stretched, so d ln m/d ln V is −0.08.", "A slope of under 1 eV in the volume is within the method's error, so even its sign is unsure."]}, "run_times": {"this_property": ["r²SCAN+rVV10 relaxation in a fixed cell, 11 runs (116 atoms, 48 k-points, spin-polarised): from 2.4 min (3 steps) to 11 min (7 steps) on 16 vCPUs, summing to 64 min.", "r²SCAN+rVV10 single point with band energies, 3 runs (116 atoms, 48 k-points, bands at 53 k-points, spin-polarised): 93 s to 4.6 min each on 16 vCPUs, summing to 8.9 min.", "Together these used 19 vCPU-hours."]}}